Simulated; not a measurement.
{"formula": "NiAlTeO6", "space_group": "P4_2nm", "property": "magnetic ground state among collinear orders", "method": {"name": "r²SCAN+U (U = 2.4 eV on Ni)", "program": "dft", "known_error": "On oxides and halides with a U in our tests, it told rightly whether a magnet has a net moment or is an antiferromagnet in 158 of 184, missed measured ordered moments by 0.3 μB on average, and gave an order to 10 of 11 that really have none. Its competing phases and elements may have used one too. Put on one zero, their energies agreed within 0.13 meV per atom in nine of ten, but about one magnetic run in fifty ended in another state."}, "notes": ["The moments are spins alone, and a site's is that within a sphere whose radius is about 0.4 of its atom's shortest bond.", "A label such as O1 counts that element's sites, in the structure's order.", "The values with spin–orbit coupling rest on a further run, with no atom moved and the spins started along c. All the others leave it out.", "In our tests on oxides, the gap in r²SCAN with a U missed measured ones by 0.5 eV on average, and was about as often too wide as too narrow."], "caution": "Some of these results are doubtful; see the notes after them.", "structure": {"cell": {"a": 4.54, "c": 8.668}, "sites": [["Ni", "2a", 0, 0, 0], ["Al", "2a", 0, 0, 0.3308], ["Te", "2a", 0, 0, 0.6631], ["O", "4c", 0.1888, 0.1888, 0.4963], ["O", "4c", 0.1926, 0.1926, 0.1693], ["O", "4c", 0.194, 0.194, 0.8323]], "relaxed_in": "r²SCAN+U (U = 2.4 eV on Ni)", "starting_structure": "a calculated one from the Alexandria database"}, "values": {"magnetic_order": "antiferromagnetic", "kind_of_order_is_decided_in_this_method": true, "net_moment_μB_per_formula_unit": 0.0, "site_moments_μB": {"Ni": [1.03, -1.03], "O1": [0.05, -0.05], "O2": [0.04, -0.04], "O3": [0.04, -0.04]}, "with_spin_orbit": {"sizes_of_spin_moments_μB": {"Ni": 1.03}}, "without_it_on_the_same_k_points": {"sizes_of_spin_moments_μB": {"Ni": 1.03}}, "list_of_orders": [{"order": "parallel spins", "energy_meV_per_magnetic_atom": 0}, {"order": "spins opposed in none of the Ni–Ni pairs at 4.50 Å and all at 5.43 Å (1.3 μB on Ni)", "energy_meV_per_magnetic_atom": 3.8}, {"order": "spins opposed in none of the Ni–Ni pairs at 4.50 Å and half at 5.43 Å (1.3 μB on Ni)", "energy_meV_per_magnetic_atom": 4.9}, {"order": "spins opposed in all of the Ni–Ni pairs at 4.50 Å and half at 5.43 Å (1.3 μB on Ni)", "energy_meV_per_magnetic_atom": 9.6}, {"order": "the ground state's order (spins opposed in half of the Ni–Ni pairs at 4.50 Å and half at 5.43 Å)", "energy_meV_per_magnetic_atom": 45}]}, "ground_state": {"method": "r²SCAN+U", "program": "dft", "energy_above_hull_meV_per_atom": 57}, "notes_on_the_results": {"notes": ["By their coarse meshes of k-points, the list's energies can be several meV off.", "Spins are opposed in half of the Ni–Ni pairs at 4.54 Å and in half at 5.39 Å. The spins form (100) layers 2.3 Å apart, two up and two down.", "This is the lowest state found from eight collinear starts. The list's distances and energies, per Ni, are from rougher runs with fewer k-points, on the structure relaxed from parallel spins. With the two compared states relaxed and with the full k-points, this state lies 32 meV per Ni below parallel spins. The list leaves out the state without moments, which lies at +764. In the list, the states at 0, +3.8, +4.9 and +9.6 are metals.", "This order ends lower than in the list, after a relaxation that strains the crystal by up to 1.7%.", "The electrons with a U may settle in several states, and this is the lowest that a search found in this cell. A run that starts from free atoms' orbitals, with high parallel spins, ends instead in a metal with moments of 2.1 μB. That lies 28 meV per atom above the lowest state that a search of the orbitals finds, with both on a starting guess that a learned potential had relaxed and DFT hadn't."]}}